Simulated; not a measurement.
{"material": "amorphous Sb₂₈Si₂₀Te₃₀Se₂₂", "nominal_atomic_percent": {"Sb": 28.0, "Se": 22.0, "Si": 20.0, "Te": 30.0}, "how_its_cells_were_made": "A learned potential (a NEP) cooled 6 melts of about 100 atoms (starting temperature 1200 K) at 0.7 K/ps, under 0.3 GPa, and another, PET-MAD, annealed them. VASP, in r²SCAN+rVV10 without spin, then relaxed each glass's atoms and volume at 0 K. The melts were cooled under a load, which was chosen to bring six trial glasses near their measured densities. So fast a quench leaves more disorder than a real glass has, and the composition may really crystallise or unmix.", "cell": "Number 3 of 6. One cell's values scatter about the glass's.", "atoms_in_the_cell": {"Sb": 28, "Se": 22, "Si": 20, "Te": 30}, "structure": {"method": "A learned potential's quench, last relaxed in r²SCAN+rVV10 by our DFT code.", "cubic_cell_side_angstrom": 14.865, "positions_angstrom": {"Sb": [[8.68, 4.93, 6.97], [8.84, 3.38, 1.7], [13.67, 3.53, 4.8], [6.17, 7.73, 5.58], [0.97, 12.98, 11.16], [2.54, 12.34, 8.79], [10.57, 9.34, 11.81], [14.14, 11.91, 13.97], [12.03, 8.05, 14.14], [8.68, 9.17, 6.09], [5.7, 3.01, 4.04], [1.79, 10.26, 5.51], [13.63, 9.71, 0.97], [3.09, 3.26, 5.37], [7.79, 10.28, 2.87], [14.21, 6.89, 12.89], [5.6, 13.47, 1.36], [5.53, 11.32, 14.31], [10.21, 12.17, 11.06], [2.77, 14.02, 0.97], [5.98, 8.05, 2.67], [8.21, 8.31, 13.16], [10.87, 7.34, 9.56], [3.35, 3.1, 14.82], [8.26, 7.45, 8.34], [0.87, 14.57, 4.86], [5.33, 11.71, 3.57], [1.7, 6.45, 1.47]], "Se": [[13.22, 1.32, 6.3], [12.11, 8.81, 7.72], [4.88, 0.24, 13.23], [2.27, 4.46, 11.12], [0.21, 4.54, 6.94], [10.32, 7.89, 4.46], [11.66, 12.88, 13.84], [7.29, 13.81, 6.64], [1.1, 4.48, 14.79], [13.32, 3.07, 9.83], [9.04, 11.31, 8.85], [9.53, 1.88, 5.9], [4.73, 6.62, 9.28], [11.68, 4.78, 12.66], [11.3, 10.7, 2.09], [10.36, 14.69, 8.97], [11.67, 1.11, 12.27], [5.81, 3.45, 11.47], [1.81, 1.71, 8.77], [6.72, 9.34, 11.27], [3.21, 9.42, 10.69], [8.35, 6.0, 11.77]], "Si": [[4.04, 4.41, 12.61], [4.65, 1.48, 11.31], [9.34, 13.16, 7.56], [11.33, 0.65, 2.98], [3.24, 14.81, 8.29], [4.91, 7.95, 11.17], [11.3, 0.51, 5.33], [0.9, 6.49, 6.01], [11.47, 3.08, 11.15], [11.38, 12.76, 1.24], [6.09, 13.21, 12.57], [3.67, 8.54, 8.6], [6.89, 0.82, 7.95], [13.97, 7.42, 4.78], [9.48, 4.87, 13.39], [2.37, 2.18, 10.95], [13.6, 1.13, 11.03], [9.11, 1.5, 8.18], [11.93, 7.31, 5.99], [5.27, 0.12, 9.49]], "Te": [[8.62, 2.57, 13.87], [13.9, 6.16, 2.58], [4.99, 10.04, 7.07], [0.7, 1.28, 12.66], [11.04, 12.86, 5.73], [13.69, 13.95, 9.59], [1.2, 8.32, 7.82], [1.61, 12.43, 3.05], [4.71, 6.73, 13.37], [11.54, 4.97, 6.83], [5.15, 4.58, 1.51], [9.28, 3.39, 9.86], [1.19, 2.34, 3.32], [8.44, 14.02, 12.4], [14.04, 9.89, 4.5], [9.54, 6.0, 0.8], [5.82, 2.95, 7.15], [3.66, 9.7, 2.48], [13.31, 14.14, 2.3], [7.6, 5.24, 4.27], [3.61, 0.05, 5.77], [14.47, 10.49, 11.58], [2.54, 11.97, 14.01], [8.35, 11.02, 0.2], [0.36, 12.29, 6.95], [3.03, 6.12, 4.76], [5.43, 12.57, 10.22], [1.18, 8.45, 14.31], [9.42, 14.23, 1.93], [11.66, 2.97, 2.13]]}}, "density": {"method": "The volume that VASP's r²SCAN+rVV10 gave after the learned potential's quench.", "known_error": "It was about 4% under the measured density in 32 chalcogenide glasses and films.", "g_per_cm3": 4.82}, "thermal_conductivity": {"method": "Calculated by the harmonic theory of Allen and Feldman, in r²SCAN+rVV10 without spin, by our plane-wave PAW DFT code. That relaxed the cell's atoms again at its volume, to 0.003 eV/Å, and found its force constants by perturbation theory, at 300 eV and Γ. They were interpolated to 4×4×4 wavevectors, with the long-ranged forces of the Born charges. A mode's diffusivity sums its couplings to the others by the heat flux, and we gave that sum's delta function a Gaussian's standard deviation of 0.36 meV, which is four spacings of the lower half of the modes. The modes have Bose–Einstein statistics, and the structure is frozen at every temperature. Anharmonicity, the long free paths of sound waves, any electrons' heat and a film's interfaces are left out.", "known_error": "It usually reads low, and it failed its check on changes. For about 35 chalcogenide glasses and films at room temperature, it gave a median of about 0.75 of the measured value, and 0.6 to 1.15 for eight in ten. Most bulk selenides read about 0.7, as did Ge₂Sb₂Te₅, the best-measured film, while one laboratory's films and two Te-rich glasses mostly read high. It followed the changes among bulk Ge–Ga–Se glasses, but among like tellurides it did worse than assuming none. Other temperatures are unchecked, and many such glasses soften or crystallise below 600 K.", "at_300_k_w_per_m_k": 0.137, "along_x_y_and_z_at_300_k_w_per_m_k": [0.151, 0.125, 0.135], "by_temperature_w_per_m_k": {"100 K": 0.126, "150 K": 0.132, "200 K": 0.135, "250 K": 0.136, "300 K": 0.137, "400 K": 0.138, "500 K": 0.138, "600 K": 0.139}}, "dielectric_response": {"method": "Perturbation theory in r²SCAN+rVV10 by our DFT code, on one shifted k-point, with the ions' part from the harmonic modes at Γ. One soft mode can dominate that part in a cell.", "known_error": "These weren't checked against measurements, and defect levels in a quenched cell's gap can inflate them. In 99 chalcogenide cells the electronic constant was a median 6% above that of a method in VASP, and the static one 9%. In this cell, the program warned that the k-points may be too few for this response.", "electronic_dielectric_constant": 11.9, "static_dielectric_constant": 19.8, "mean_born_charges_e": {"Sb": 1.72, "Se": -1.8, "Si": 1.99, "Te": -1.61}}, "run_times": ["r²SCAN+rVV10 relaxation, perturbation theory with a field and Allen–Feldman sums in our DFT code (100 atoms): 1,076 s on 16 vCPUs (AMD EPYC)."]}